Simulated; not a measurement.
{"formula": "Ca3SnH2", "space_group": "Cmcm", "property": "Bader charges", "method": {"name": "r²SCAN, with Bader's analysis of the density", "program": "our DFT code", "known_error": "In our tests on over 100 crystals, our DFT code's and VASP's mean charges of an element differed by 0.01 e in the median, and by about 0.3 e at most, in perchlorates, where our DFT code's match a calculation with all the electrons."}, "notes": ["A Bader charge is not an oxidation state: in a salt it's usually smaller, and in an alloy it also counts how the atoms share the space.", "Our own script averages the atoms' charges, and gives any maximum of the density on a bond between two like atoms of a non-metal or metalloid to those atoms.", "The values leave out spin–orbit coupling."], "caution": "The crystal's structure or ground state is in some doubt; see the notes after the results.", "structure": {"cell": {"a": 8.852, "b": 11.364, "c": 5.233}, "sites": [["Ca", "4c", 0, 0.1094, 0.25], ["Ca", "8g", 0.2027, 0.3891, 0.25], ["Sn", "4c", 0, 0.6932, 0.25], ["H", "8e", 0.1516, 0, 0]], "relaxed_in": "r²SCAN", "starting_structure": "a measured one from the Crystallography Open Database"}, "values": {"mean_charges_e": {"Ca": 1.38, "Sn": -2.55, "H": -0.8}, "mean_basin_volumes_Å3": {"Ca": 15.6, "Sn": 62.0, "H": 11.4}}, "ground_state": {"method": "r²SCAN", "program": "our DFT code", "energy_above_hull_meV_per_atom": 0, "magnetic_order": "none"}, "notes_on_the_results": {"notes": ["The remaining notes are on the crystal's structure and ground state.", "In r²SCAN, a gap as narrow as this crystal's is often half the real one, or less."]}, "run_times": {"this_property": ["Our DFT code, r²SCAN single point with Bader charges (12 atoms, 175 k-points): 14 s on 4 vCPUs (AMD EPYC)."]}}